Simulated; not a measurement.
{"formula": "Zn8TeSe7", "space_group": "F-43m", "property": "band gap under pressure", "method": {"name": "r²SCAN, from cells of slightly less and more volume with the shape and atoms relaxed, at 0 K", "program": "dft", "known_error": "In our tests of r²SCAN on nine mostly stiff crystals without moments, the gap's dE/d ln V was on average 1.0 eV from the measured one and its dE/dP 7 meV per GPa, though a soft crystal's error per GPa can be many times that."}, "notes": ["The slopes leave out spin–orbit coupling, which can change them.", "The remaining notes are on the crystal's structure and ground state.", "The gap in r²SCAN is typically 20 to 30% too narrow, by our tests.", "With spin–orbit coupling a gap in r²SCAN is usually too narrow, so it needn't be nearer the real one than the gap without."], "values": {"gap_slope_with_pressure_meV_per_GPa": 57.2, "gap_slope_with_log_volume_eV": -3.58, "least_direct_gap_slope_with_log_volume_eV": null, "hydrostatic_bulk_modulus_GPa": 62.6}, "structure": {"cell": {"a": 11.449}, "sites": [["Zn", "16e", 0.1299, 0.1299, 0.1299], ["Zn", "16e", 0.6247, 0.6247, 0.6247], ["Te", "4a", 0, 0, 0], ["Se", "4b", 0.5, 0.5, 0.5], ["Se", "24g", 0.5005, 0.25, 0.25]], "relaxed_in": "r²SCAN", "starting_structure": "an ordered model of a disordered alloy, made by putting other elements into a structure from the Materials Project or the Crystallography Open Database and relaxing it with the learned potential PET-OMat"}, "ground_state": {"method": "r²SCAN", "program": "dft", "energy_above_hull_meV_per_atom": 13, "band_gap_eV": 1.6, "band_gap_with_spin_orbit_eV": 1.44, "magnetic_order": "none"}, "notes_on_the_results": {"notes": ["With 2% less and more volume (steps of 0.02 in ln V), and the shape and atoms relaxed, the pressure changes by +1.31 and −1.20 GPa, which is a bulk modulus of 62.6 GPa.", "The r²SCAN gap changes by +72 meV when squeezed and by −72 meV when stretched, so dE/d ln V is −3.58 eV and dE/dP is 57.2 meV per GPa.", "The least direct gap is given no slope, since the cell folds the bands of a smaller one."]}, "run_times": {"this_property": ["r²SCAN relaxation in a fixed cell, 3 runs (16 atoms, 5×5×5 k-mesh): from 12 s (2 steps) to 15 s (3 steps) on 16 vCPUs (AMD EPYC), summing to 40 s.", "r²SCAN single point with band energies, 3 runs (16 atoms, 3×3×3 k-mesh, bands at 8 k-points): 14 to 26 s each on 4 vCPUs, summing to 65 s.", "Together these used 15 vCPU-minutes."]}}